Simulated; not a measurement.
{"formula": "MnFe2(PO4)2·2H2O", "space_group": "P-1", "property": "magnetic ordering temperature, exchange couplings and magnons", "method": {"name": "r²SCAN+U (U = 1.7 eV on Mn and 2.5 eV on Fe) fit to collinear orders' energies, with a classical Monte Carlo", "program": "The DFT code and UppASD 6.0.2", "known_error": "On oxides and fluorides with a U it was mostly too low, and came within a quarter of the measured ordering temperature for 7 of 9 in our first test but only 1 of 11 in a second, where it gave 0.1 to 2 times the measured one, and it was far too high for a ferromagnetic iodide."}, "notes": ["These values belong to the calculated collinear order, which may well not be the real one, and another order would have others.", "The couplings are from the energies of collinear orders, with the relaxed crystal held. 27 runs were made, in cells of up to 38 atoms. The k-meshes have 30 to 60 points.", "The Curie–Weiss temperature is much rougher than an ordering temperature, and can have the wrong sign where couplings compete.", "A coupling's neighbours are the number of such pairs that an atom of its first site has, on average.", "With a U the couplings and magnons may still be too strong. Classical spins order too low, which can hide that in the temperature.", "The remaining notes are on the crystal's structure and ground state.", "In our tests on oxides, the gap in r²SCAN with a U missed measured ones by 0.5 eV on average, and was about as often too wide as too narrow.", "r²SCAN+U can choose the wrong magnetic order, or give one to a crystal that really has none."], "caution": "Some of these results are doubtful; see the notes after them.", "values": {"neel_temperature_K": null, "mean_field_temperature_K": null, "curie_weiss_temperature_K": -1.5, "model_keeps_the_order": null, "magnon_bandwidth_meV": null, "mean_spins_with_what_they_induce_μB": {"Mn": 5.0, "Fe": 4.0}, "chief_couplings": [{"pair": "Mn–Fe", "distance_Å": 3.26, "neighbours": 2, "spins": "parallel", "J_meV": 1.04}, {"pair": "Mn–Fe", "distance_Å": 3.31, "neighbours": 2, "spins": "parallel", "J_meV": 0.68}, {"pair": "Mn–Fe", "distance_Å": 5.49, "neighbours": 2, "spins": "opposed", "J_meV": -0.6}, {"pair": "Mn–Fe", "distance_Å": 5.74, "neighbours": 2, "spins": "parallel", "J_meV": -0.31}, {"pair": "Fe–Fe", "distance_Å": 3.62, "neighbours": 1, "spins": "parallel", "J_meV": -0.92}, {"pair": "Fe–Fe", "distance_Å": 5.52, "neighbours": 1, "spins": "opposed", "J_meV": -1.2}, {"pair": "Fe–Fe", "distance_Å": 5.63, "neighbours": 2, "spins": "opposed", "J_meV": -0.31}]}, "structure": {"cell": {"a": 5.475, "b": 5.63, "c": 6.249, "alpha": 99.87, "beta": 94.83, "gamma": 109.43}, "sites": [["Mn", "1a", 0, 0, 0], ["Fe", "2i", 0.3902, 0.728, 0.7693], ["H", "2i", 0.0355, 0.8074, 0.5454], ["H", "2i", 0.2653, 0.0776, 0.6259], ["P", "2i", 0.2547, 0.6257, 0.2451], ["O", "2i", 0.0212, 0.4163, 0.7009], ["O", "2i", 0.1326, 0.9399, 0.6788], ["O", "2i", 0.2836, 0.3724, 0.1281], ["O", "2i", 0.3145, 0.8277, 0.0929], ["O", "2i", 0.4631, 0.7346, 0.4526]], "relaxed_in": "r²SCAN+U (U = 1.7 eV on Mn and 2.5 eV on Fe)", "starting_structure": "a calculated one from the Open Quantum Materials Database"}, "ground_state": {"method": "r²SCAN+U", "program": "dft", "energy_above_hull_meV_per_atom": 25, "magnetic_order": "antiferromagnetic"}, "notes_on_the_results": {"notes": ["They are fitted to E = −Σ J e·e over pairs of unit vectors, so a positive J favours parallel spins. There are 16 couplings, out to 6.2 Å, which take in those of longer bonds. Of the couplings, 9 are too small to tell from none, and taken as none. The fit misses the energies by 0.21 meV per spin, where those energies span 4.3 meV per spin. So large a misfit could hide weak couplings that matter, so the results are rough.", "All of one atom's couplings add up to: Mn +4.02, Fe +2.91 meV. In such a sum each counts as positive where it favours this order. In the model, parallel spins lie 2.0 meV per spin above this order, with the structure held.", "Cooled in UppASD, the model ends in a spiral or canted state, 0.06 meV per spin below this order. That gain is 3.4% of the cooled state's energy. In that state the Fe–Fe pairs at 5.63 Å that are opposed in this order have a mean cosine of −0.40, and the Mn–Fe pairs at 5.74 Å that are parallel in this order have a mean cosine of −0.15. The gain is under twice what the fit misses its own energies by, so it doesn't show which state is really lower.", "In a classical Monte Carlo (UppASD) the cooled state orders at 6.9 K, against 13 K in mean field. Since that state isn't the collinear order that was calculated, neither of its temperatures is given as a value.", "With the same couplings, quantum spins that all had one S would have mean-field and Curie–Weiss temperatures (S + 1)/S times as large as these classical ones. But the model's moments differ in size, and if the real spins do too, no such factor holds."]}, "run_times": {"this_property": ["r²SCAN+U single point, 27 runs (spin-polarised): from 5 s (19 atoms, 60 k-points) to 13 s (38 atoms, 32 k-points) on 16 vCPUs (AMD EPYC), summing to 4.5 min.", "UppASD, classical Heisenberg Monte Carlo temperature scan with the model's ground state (6 spins and 24 couplings per cell, supercells of some thousands of spins): 61 s on 16 vCPUs (Intel Xeon).", "Together these used 89 vCPU-minutes."]}}